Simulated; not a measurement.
{"formula": "LaPSe", "space_group": "Pnma", "property": "refractive index and optical absorption", "method": {"name": "r²SCAN+rVV10 by independent particles, moved to HSE06's gap, without excitons, local fields, phonons or spin–orbit coupling", "program": "dft", "known_error": "In our tests on 54 crystals with direct gaps over 1.2 eV, it missed the refractive index measured below the gap by 3% on average, while Abbe numbers were about a quarter too high, and absorption near the edge was often only half the measured."}, "notes": ["r²SCAN+rVV10 misplaces the f levels of La, so the transitions from or to them are unreliable.", "Coordinates of k are in the reciprocal axes of the conventional cell."], "caution": "Some of these results are doubtful; see the notes after them.", "structure": {"cell": {"a": 5.864, "b": 5.751, "c": 17.632}, "sites": [["La", "4c", 0.0175, 0.25, 0.1306], ["La", "4c", 0.4815, 0.25, 0.8542], ["P", "8d", 0.1837, 0.0527, 0.5033], ["Se", "4c", 0.0157, 0.25, 0.3103], ["Se", "4c", 0.4857, 0.25, 0.6791]], "relaxed_in": "r²SCAN+rVV10", "starting_structure": "a calculated one from the Alexandria database"}, "values": {"refractive_index_at_long_wavelengths": 3.04, "electronic_permittivity": 9.26, "refractive_index_at_589_nm": 3.49, "refractive_index_at_589_nm_by_polarisation": {"along a": 3.42, "along b": 3.67, "along c": 3.41}, "birefringence_at_long_wavelengths": 0.158, "birefringence_at_589_nm": 0.262, "abbe_number": null, "onset_of_direct_absorption_at_1_per_μm_eV": 1.71, "onset_above_band_gap_eV": 0.77, "onset_of_direct_absorption_at_10_per_μm_eV": 2.55, "direct_absorption_at_589_nm_per_μm": 5.7, "efficiency_of_an_ideal_solar_cell_0.5_μm_thick_by_direct_absorption_percent": 13.4}, "ground_state": {"method": "r²SCAN+rVV10", "program": "dft", "energy_above_hull_meV_per_atom": 0, "magnetic_order": "none"}, "notes_on_the_results": {"notes": ["Every transition is moved up by 0.46 eV, which makes the least direct gap 1.25 eV, as in HSE06. The band gap in HSE06 is 0.94 eV, and without phonons nothing is absorbed between the two.", "The transition across r²SCAN+rVV10's least direct gap, at a point near k = (0.48, 0, 0), is forbidden or nearly so: its Kane energy 2|p|²/m is under 0.01 eV. The first transition at that point whose mean Kane energy is 1 eV or more lies 1.44 eV higher.", "Direct absorption that is under 1 per μm, but can still matter in a thick piece, begins at the least direct gap of 1.25 eV.", "Some polarisation reaches 1 per μm at 1.69 eV, and at 2.00 eV all of them do, a spread of 0.31 eV. By axis, it is first reached at 2.00 eV along a, 1.97 eV along b and 1.69 eV along c.", "Up to 8 eV, the mean ε₂, smoothed, has a peak of 13 at 4.6 eV.", "Light of 589 nm lies above the direct gap, so the index there is the real part of a complex one, which we haven't tested and which can change fast with the wavelength. The mean index rises by 0.1445 from 656 to 486 nm, for an Abbe number of 17.2, which doesn't count, since the crystal absorbs at or near those wavelengths.", "Sunlight (AM1.5G) offers 51.5 mA/cm² above the band gap of 0.94 eV, of which a film 500 nm thick on a mirror, with no reflection at its front, absorbs 23.2 by direct transitions. With only the radiative loss of a perfect absorber with that gap, a film's efficiency would be 13.4%. With so indirect a gap a real film also absorbs with a phonon's help, as silicon does, and could be far more efficient.", "The onsets share the error of HSE06's gap. In our tests on 27 semiconductors to which it gave under 1 eV, HSE06 missed the measured gap by 0.2 eV on average.", "The remaining notes are on the crystal's structure and ground state.", "At its size, the gap in r²SCAN+rVV10 is typically 20 to 40% too narrow, by our tests, and can be under half the real one."]}, "run_times": {"this_property": ["HSE06 single point with band energies (24 atoms, 18 k-points, bands at 8 k-points): 52 s on 32 vCPUs (AMD EPYC).", "r²SCAN+rVV10 single point with independent-particle optics, 2 runs (24 atoms, 60 k-points): 41 s (1 k-point for the optics, 132 empty bands) and 16 min (205 empty bands) on 16 vCPUs (AMD EPYC).", "Together these used 4.9 vCPU-hours."]}}